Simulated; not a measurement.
{"subject": "A step of wet etching: the Si–O bond of Si(OH)₂–O in the ring Si(OH)₂O(SiH₂O)₄, attacked in water by HF₂⁻, with 3 further water molecules", "context": "The cluster is a free molecule that stands for one site of SiO₂, with no lattice to hold it. The etchant is met in buffered and dilute HF. Clusters and etchants are crossed systematically, so this needn't be a workable etch, and one step's rate isn't a film's etch rate.", "cluster_smiles": "O[Si:1]1(O)O[SiH2]O[SiH2]O[SiH2]O[SiH2][O:2]1", "etchant_smiles": "[F-:3].F", "numbered_atoms": "1 is the centre, 2 leaves it, and 3 or an atom like it attacks. Protons on N, O, S and halogens are free to move, so the names are of the starting forms.", "total_charge": -1, "method": {"search": "A learned potential (OrbMol-v2), with a correction for the solvent that we fitted to DFT, searched at random for the complexes, intermediates and saddles, with protons passing directly or by way of the other molecules. It kept only paths on which the named etchant breaks the named bond, though a water may bind the centre too, and which leave the cluster's other bonds whole. So an attack by another of the molecules, on another bond or on a capping group may be faster. Most of that search ran on a quicker network that we taught to copy the potential, which then refined the lowest. All structures are closed shells, so no path by way of radicals, or of the solid's own electrons and holes, was searched.", "structures_and_vibrations": "B3LYP-D4 in PySCF, in a C-PCM continuum of water with SMD's radii (but at least 2 Å for metals), then converged the lowest candidates, followed each saddle downhill to both its ends by relaxations in short steps, and gave the vibrations, by differences of its forces. Its basis is def2-SVP on H to F, and def2-TZVP on heavier atoms without the main groups' f functions, with diffuse functions on N, chalcogens and halogens. Every structure, vibration and energy here is from DFT or beyond. ", "energies": "Final energies are single points by PySCF, in the def2-TZVPD basis with density fitting, in SMD's continuum of water at 25 °C, with SMD18's radii for Br and I and at least 2 Å for each metal. Elements past Kr have def2's scalar-relativistic core potentials, and there is no other relativity, no spin–orbit coupling and no counterpoise correction. The second continuum is C-PCM, with 1.2 times the van der Waals radii (1.32 Å for H, and at least 2.4 Å for metals) and no surface tensions. The values in a vacuum are on the same structures. There most ions with two or more negative charges don't bind their last electrons, which only the basis holds in. CCSD(T) is a composite estimate of its basis limit in a vacuum, with ωB97M-V's solvation energy added: Hartree–Fock in quadruple zeta, MP2's correlation extrapolated from triple and quadruple zeta (both by PySCF), and Psi4's DLPNO-CCSD(T) less its local MP2 in triple zeta, with its normal cut-offs, but for a tight one on pairs and looser ones on triples. The bases are jun-cc-pV(n+d)Z for H, B to F and Al to Cl, cc-pwCVnZ for the d block, and aug-cc-pwCVnZ less its highest diffuse shell for the heavier p block, with core potentials from Cu on. The d block's outer cores and the heavier p block's d shells are correlated, and other cores are frozen. On 14 small reactions of ours, the local approximation was 0.014 eV (0.6% of their mean size) from canonical CCSD(T) on average, and at most 0.04 eV (3%), and bound every complex a little too weakly.", "charges_and_bond_orders": "Charges, Wiberg's bond orders (both in intrinsic atomic orbitals) and frontier levels are ωB97M-V's in SMD. Atoms are numbered by their lines in that point's own structure, and angles are in degrees.", "free_energies": "A free energy adds to each method's energy the zero-point and thermal terms of a rigid rotor and harmonic oscillator, with Grimme's free-rotor entropy for soft modes, at 1 mol/L. Each state is the lowest arrangement that was found for it, with no symmetry number or entropy of conformers, so values are for one bond. Changes of conformer and of hydrogen bonds, the moves of protons away from an intermediate's centre or within the reactants' and products' complexes, and a metal's uptake of water are all taken to be fast.", "barriers_and_rates": "The barrier is the largest rise in free energy along the path, from the separate reactants, their complex, or any intermediate that is reached before that rise's top. B3LYP-D4, with estimated thermal terms, judges which minima off the path are so reached. But where such a minimum seemed deep enough to raise the barrier, and its way in lay within about 30 kJ/mol of that top, ωB97M-V at 25 °C settles it for all methods. Every method's barrier is along the path that is lowest by ωB97M-V, which needn't be its own lowest. Rates are Eyring's, with no tunnelling or recrossing. The continuum is that of pure water at 25 °C at every temperature, which is a rough stand-in for a hot or concentrated bath, and its own entropy is counted in the energy. Bringing molecules together costs a gas's entropy here, so a barrier from the separate reactants probably grows too fast with temperature, by roughly 15 kJ/mol in 100 K, and these rates give no reliable activation energy."}, "known_errors": "These calculations missed their check against measurements, in every method. On 31 measured rates of molecules in water, ωB97M-V's barriers are 13 kJ/mol (17%) off on average, which is over a hundredfold in rate. It orders 49 of 53 clearly different pairs of molecules' rates rightly, but its differences are about as far off as the measured ones are large. Against 19 etch rates of Si, Ge and their compounds, each taken as one site's barrier, it's 27 kJ/mol (30%) off, and orders only 16 of 21 clear pairs rightly, so it doesn't predict selectivities. Its 22 activation energies are 30 kJ/mol (51%) too low on average. No molecule tested an oxidation, fluoride's attack on Si, or any bond of Si or Ge but Si–O, and nothing tested HfO₂, ZrO₂, a low-k film or any III–V compound but AlN. For Si–O bonds, ωB97M-V's barriers are 13 kJ/mol (19%) too high on average for four methylsiloxanes with H₃O⁺ and OH⁻, but 30 (30%) too low against six etch rates of silica. In our own tests, three new searches in place of the one, with an earlier and less thorough way of following them up, moved 102 barriers by 4 kJ/mol (6%) on average, 13 of them by over 10, and by at most 26. Converging and vibrating the structures again in a triple-zeta basis on every atom moved 21 smaller cases' barriers by 1.2 kJ/mol (1.4%) on average, and by at most 4. The forces leave out the grid's response. Adding it, on a finer grid, moved 34 structures' free energies by 0.3 kJ/mol on average (0.4% of a typical barrier), and by at most 3.", "separate_reactants": {"about": "The zero of every level is the cluster alone at 1 mol/L, and the etchant together with its waters at 1 mol/L, each in the continuum. The etchant's waters are arranged as in a further search, for forms with fewer hydrogen bonds, whose softer vibrations lower the free energy. ", "cluster": {"centre": "Si2", "centre's_charge": 1.96, "centre's_neighbours": [{"atoms": "Si2–O12", "group": "O(Si), which leaves", "length_ang": 1.628, "bond_order": 0.71, "charge": -1.02, "hydrogen_bonds_accepted": 0}, {"atoms": "Si2–O1", "group": "OH", "length_ang": 1.634, "bond_order": 0.75, "charge": -0.91, "hydrogen_bonds_accepted": 0, "angle_from_the_leaving_atom": 110}, {"atoms": "Si2–O3", "group": "OH", "length_ang": 1.625, "bond_order": 0.77, "charge": -0.91, "hydrogen_bonds_accepted": 0, "angle_from_the_leaving_atom": 111}, {"atoms": "Si2–O4", "group": "O(Si)", "length_ang": 1.622, "bond_order": 0.71, "charge": -1.02, "hydrogen_bonds_accepted": 0, "angle_from_the_leaving_atom": 109}], "highest_filled_eV": -10.848, "lowest_empty_eV": 0.76}, "etchant_with_its_waters": {"molecules": "HF₂⁻ + 3 H₂O", "highest_filled_eV": -11.33, "imaginary_modes_counted_as_real_per_cm": ["52i"]}}, "mechanism": "associative: the centre takes a new group, and the bond breaks afterwards", "lowest_path_found": [{"point": "the reactants' complex", "molecules": "Si₅H₁₀O₇ + HF₂⁻ + 3 H₂O", "free_energy_at_25_C_kJ_per_mol": {"ωB97M-V": 12.3, "PBE0-D3(BJ)": 7.9, "r²SCAN-D4": 0.5, "LC-ωPBE-D3(BJ)": 17.3, "ωB97M-V in C-PCM": 6.5}, "energy_without_thermal_terms_by_ωB97M-V_kJ_per_mol": -63.3, "centre": "Si2", "centre's_charge": 1.93, "centre's_neighbours": [{"atoms": "Si2–O12", "group": "O(Si), which leaves", "length_ang": 1.636, "bond_order": 0.7, "charge": -1.02, "hydrogen_bonds_accepted": 0}, {"atoms": "Si2–O1", "group": "OH", "length_ang": 1.62, "bond_order": 0.8, "charge": -0.94, "hydrogen_bonds_accepted": 0, "angle_from_the_leaving_atom": 109}, {"atoms": "Si2–O3", "group": "OH", "length_ang": 1.628, "bond_order": 0.76, "charge": -0.93, "hydrogen_bonds_accepted": 0, "angle_from_the_leaving_atom": 110}, {"atoms": "Si2–O4", "group": "O(Si)", "length_ang": 1.628, "bond_order": 0.71, "charge": -1.02, "hydrogen_bonds_accepted": 0, "angle_from_the_leaving_atom": 110}]}, {"point": "saddle 1", "what": "Between the two ends of its descents, Si2–F14 forms.", "unstable_mode_per_cm": "126i", "that_mode_mostly_changes": ["Si2–F14"], "free_energy_at_25_C_kJ_per_mol": {"ωB97M-V": 39.4, "PBE0-D3(BJ)": 47.0, "r²SCAN-D4": 31.8, "LC-ωPBE-D3(BJ)": 50.4, "ωB97M-V in C-PCM": 41.0}, "energy_without_thermal_terms_by_ωB97M-V_kJ_per_mol": -47.7, "centre": "Si2", "centre's_charge": 1.89, "centre's_neighbours": [{"atoms": "Si2–O12", "group": "O(Si), which leaves", "length_ang": 1.652, "bond_order": 0.67, "charge": -1.01, "hydrogen_bonds_accepted": 0}, {"atoms": "Si2–O1", "group": "OH", "length_ang": 1.645, "bond_order": 0.76, "charge": -0.92, "hydrogen_bonds_accepted": 0, "angle_from_the_leaving_atom": 118}, {"atoms": "Si2–O3", "group": "OH", "length_ang": 1.666, "bond_order": 0.7, "charge": -0.88, "hydrogen_bonds_accepted": 1, "angle_from_the_leaving_atom": 118}, {"atoms": "Si2–O4", "group": "O(Si)", "length_ang": 1.683, "bond_order": 0.62, "charge": -1.03, "hydrogen_bonds_accepted": 0, "angle_from_the_leaving_atom": 98}, {"atoms": "Si2–F14", "group": "F", "length_ang": 2.104, "bond_order": 0.25, "charge": -0.64, "hydrogen_bonds_accepted": 2, "angle_from_the_leaving_atom": 82}]}, {"point": "intermediate 1", "what": "an adduct", "molecules": "Si₅H₁₀O₇F⁻ + HF + 3 H₂O", "free_energy_at_25_C_kJ_per_mol": {"ωB97M-V": 25.3, "PBE0-D3(BJ)": 29.2, "r²SCAN-D4": 18.7, "LC-ωPBE-D3(BJ)": 32.4, "ωB97M-V in C-PCM": 20.9}, "energy_without_thermal_terms_by_ωB97M-V_kJ_per_mol": -58.6, "centre": "Si2", "centre's_charge": 1.9, "centre's_neighbours": [{"atoms": "Si2–O12", "group": "O(Si), which leaves", "length_ang": 1.746, "bond_order": 0.54, "charge": -1.0, "hydrogen_bonds_accepted": 1}, {"atoms": "Si2–O1", "group": "OH", "length_ang": 1.679, "bond_order": 0.69, "charge": -0.88, "hydrogen_bonds_accepted": 1, "angle_from_the_leaving_atom": 90}, {"atoms": "Si2–O3", "group": "OH", "length_ang": 1.684, "bond_order": 0.68, "charge": -0.88, "hydrogen_bonds_accepted": 1, "angle_from_the_leaving_atom": 91}, {"atoms": "Si2–O4", "group": "O(Si)", "length_ang": 1.677, "bond_order": 0.64, "charge": -1.01, "hydrogen_bonds_accepted": 0, "angle_from_the_leaving_atom": 92}, {"atoms": "Si2–F13", "group": "F", "length_ang": 1.766, "bond_order": 0.46, "charge": -0.65, "hydrogen_bonds_accepted": 0, "angle_from_the_leaving_atom": 179}], "imaginary_modes_counted_as_real_per_cm": ["6i"]}, {"point": "held point 1", "what": "No clearly lower saddle was found for this part, in which Si2–O12 breaks, while H31 moves from F14 to O12. So B3LYP-D4 held that bond at a series of lengths, and relaxed each structure from its neighbour, starting from an arrangement that the learned potential had searched for. This is that scan's highest point.", "scan's_lengths_ang": [1.81, 1.94, 2.11, 2.28, 2.45, 2.61], "scan's_B3LYP-D4_energies_above_a_minimum_with_the_bond_whole_kJ_per_mol": [10.4, 13.3, 21.6, 25.1, 23.3, 20.5], "free_energy_at_25_C_kJ_per_mol": {"ωB97M-V": 48.5, "PBE0-D3(BJ)": 51.9, "r²SCAN-D4": 40.7, "LC-ωPBE-D3(BJ)": 55.5, "ωB97M-V in C-PCM": 47.1}, "energy_without_thermal_terms_by_ωB97M-V_kJ_per_mol": -28.5, "centre": "Si2", "centre's_charge": 1.94, "centre's_neighbours": [{"atoms": "Si2–O12", "group": "OH(Si), which leaves", "length_ang": 2.279, "bond_order": 0.21, "charge": -0.91, "hydrogen_bonds_accepted": 0}, {"atoms": "Si2–O1", "group": "OH", "length_ang": 1.641, "bond_order": 0.76, "charge": -0.9, "hydrogen_bonds_accepted": 0, "angle_from_the_leaving_atom": 82}, {"atoms": "Si2–O3", "group": "OH", "length_ang": 1.629, "bond_order": 0.77, "charge": -0.9, "hydrogen_bonds_accepted": 1, "angle_from_the_leaving_atom": 86}, {"atoms": "Si2–O4", "group": "O(Si)", "length_ang": 1.641, "bond_order": 0.68, "charge": -1.02, "hydrogen_bonds_accepted": 0, "angle_from_the_leaving_atom": 82}, {"atoms": "Si2–F13", "group": "F", "length_ang": 1.651, "bond_order": 0.56, "charge": -0.61, "hydrogen_bonds_accepted": 0, "angle_from_the_leaving_atom": 177}]}, {"point": "the products' complex", "molecules": "Si₅H₁₁O₇F + F⁻ + 3 H₂O", "free_energy_at_25_C_kJ_per_mol": {"ωB97M-V": 19.3, "PBE0-D3(BJ)": 12.3, "r²SCAN-D4": 5.0, "LC-ωPBE-D3(BJ)": 23.8, "ωB97M-V in C-PCM": 17.6}, "energy_without_thermal_terms_by_ωB97M-V_kJ_per_mol": -63.1, "centre": "Si2", "centre's_charge": 1.99, "centre's_neighbours": [{"atoms": "Si2–O12", "group": "OH(Si), which leaves", "length_ang": 3.791, "bond_order": 0, "charge": -0.91, "hydrogen_bonds_accepted": 1}, {"atoms": "Si2–O1", "group": "OH", "length_ang": 1.608, "bond_order": 0.79, "charge": -0.92, "hydrogen_bonds_accepted": 1}, {"atoms": "Si2–O3", "group": "OH", "length_ang": 1.611, "bond_order": 0.81, "charge": -0.94, "hydrogen_bonds_accepted": 0}, {"atoms": "Si2–O4", "group": "O(Si)", "length_ang": 1.623, "bond_order": 0.71, "charge": -1.02, "hydrogen_bonds_accepted": 0}, {"atoms": "Si2–F13", "group": "F", "length_ang": 1.614, "bond_order": 0.61, "charge": -0.59, "hydrogen_bonds_accepted": 0}]}], "barrier": {"at_25_C_kJ_per_mol": {"ωB97M-V": 48.5, "PBE0-D3(BJ)": 51.9, "r²SCAN-D4": 40.7, "LC-ωPBE-D3(BJ)": 55.5, "ωB97M-V in C-PCM": 47.1}, "range_over_the_methods_kJ_per_mol": 14.8, "that_range_as_percent_of_ωB97M-V's_barrier": 31, "by_ωB97M-V_it_runs": "from the separate reactants to held point 1", "its_parts_by_ωB97M-V_kJ_per_mol": {"energy_in_a_vacuum": -71.7, "the_continuum": 43.2, "zero_point_energy": 10.5, "thermal_enthalpy": -5.5, "minus_T_times_entropy": 72.0}, "the_same_rise_by_the_structures'_B3LYP-D4_kJ_per_mol": 60.0}, "rates": [{"celsius": 25, "barrier_by_ωB97M-V_kJ_per_mol": 48.5, "log10_of_the_rate_per_second_with_1_mol_per_L_of_etchant": {"ωB97M-V": 4.3, "PBE0-D3(BJ)": 3.7, "r²SCAN-D4": 5.7, "LC-ωPBE-D3(BJ)": 3.1, "ωB97M-V in C-PCM": 4.5}, "log10_of_the_dilute_rate_constant_from_the_separate_reactants_by_ωB97M-V_L_per_mol_s": 4.3}, {"celsius": 80, "barrier_by_ωB97M-V_kJ_per_mol": 61.1, "log10_of_the_rate_per_second_with_1_mol_per_L_of_etchant": {"ωB97M-V": 3.8, "PBE0-D3(BJ)": 3.3, "r²SCAN-D4": 5.0, "LC-ωPBE-D3(BJ)": 2.8, "ωB97M-V in C-PCM": 4.0}}], "net_reaction": {"about": "That bond's reaction with the neutral reagent, between separate molecules in the continuum with no explicit water, each at 1 mol/L but for water, which is pure. Against eight measured equilibria, ωB97M-V's net reactions are 28 kJ/mol (109%) too favourable for the four in which HF replaces a borate's OH, and 6 (47%) off on average for the rest. Against the NBS tables (Wagman et al., J. Phys. Chem. Ref. Data 11, Suppl. 2, 1982), ωB97M-V in SMD hydrates a lone HF 14 kJ/mol (43%) too weakly, and a water 4 kJ/mol (16%) too strongly, which by itself makes the side with HF too high.", "smiles": "F + O[Si]1(O)O[SiH2]O[SiH2]O[SiH2]O[SiH2]O1 >> O[SiH2]O[SiH2]O[SiH2]O[SiH2]O[Si](O)(O)F", "free_energy_at_25_C_kJ_per_mol": {"ωB97M-V": -9.8, "PBE0-D3(BJ)": -8.6, "r²SCAN-D4": -14.4, "LC-ωPBE-D3(BJ)": -6.9, "CCSD(T)": -6.5, "ωB97M-V in C-PCM": -8.6}, "energy_without_thermal_terms_by_ωB97M-V_kJ_per_mol": -48.4}, "other_saddles_or_held_points": {"about": "These are the structures' own B3LYP-D4 energies, with no thermal terms, above the reactants' complex. None is on the paths above.", "list": [{"between": ["the products' complex", "an adduct"], "is_a_saddle": true, "energy_kJ_per_mol": 41.6, "changing_bonds_ang": ["Si–O 2.24"]}, {"between": ["intermediate 1", "an adduct"], "is_a_saddle": true, "energy_kJ_per_mol": 48.4, "changing_bonds_ang": ["Si–O 1.93", "O–H 1.15", "F–H 1.50", "O–H 1.28"]}]}, "starts_in_the_search": 9217, "doubts": ["Some of these results are doubtful; see the notes after them."], "series": ["Si(OH)₂ in a ring of O and SiH₂, in which what changes is the ring's size", "Si(OH)₂–O in the ring Si(OH)₂O(SiH₂O)₄ with each etchant"], "structures_ang": {"the separate cluster": ["O -0.365 1.023 1.931", "Si 0.872 1.494 0.974", "O 1.691 2.681 1.723", "O 1.939 0.295 0.734", "Si 2.271 -1.304 0.605", "O 0.891 -2.122 0.268", "Si -0.700 -2.386 0.527", "O -1.535 -1.003 0.171", "Si -2.364 -0.320 -1.086", "O -1.320 0.528 -2.017", "Si -0.085 1.610 -2.015", "O 0.297 1.988 -0.466", "H -1.011 0.399 1.554", "H 1.243 3.515 1.929", "H 3.207 -1.499 -0.515", "H 2.822 -1.783 1.888", "H -1.144 -3.466 -0.373", "H -0.935 -2.683 1.951", "H -3.366 0.586 -0.496", "H -2.961 -1.382 -1.917", "H -0.524 2.843 -2.692", "H 1.077 0.986 -2.677"], "the reactants' complex": ["O -1.227 -0.499 2.362", "Si 0.031 -0.539 1.343", "O -0.258 -1.264 -0.086", "O 1.200 -1.405 2.074", "Si 2.287 -2.621 1.972", "O 3.008 -2.629 0.504", "Si 2.951 -2.545 -1.127", "O 2.886 -0.981 -1.594", "Si 2.155 0.278 -2.338", "O 1.819 1.448 -1.249", "Si 1.656 1.920 0.310", "O 0.559 0.989 1.087", "F -1.870 -0.028 -1.703", "F -1.460 2.246 -1.758", "O -4.188 -0.294 -0.425", "O -3.266 1.067 1.797", "O -2.073 3.286 0.674", "H -2.002 0.111 2.162", "H -0.862 -0.811 -0.733", "H 3.328 -2.391 2.990", "H 1.596 -3.912 2.174", "H 4.207 -3.126 -1.639", "H 1.766 -3.267 -1.634", "H 3.093 0.841 -3.329", "H 0.903 -0.177 -2.974", "H 2.963 1.790 0.990", "H 1.172 3.311 0.316", "H -1.636 1.210 -1.741", "H -3.346 -0.256 -0.941", "H -4.320 -1.233 -0.227", "H -3.669 0.597 1.027", "H -2.880 1.892 1.415", "H -2.683 4.025 0.528", "H -1.840 2.967 -0.226"], "saddle 1": ["O -1.094 -1.248 0.425", "Si 0.371 -0.744 -0.126", "O 1.097 -1.531 -1.403", "O 1.296 -1.484 1.069", "Si 2.301 -0.961 2.230", "O 1.540 0.039 3.294", "Si 0.647 1.389 3.513", "O 1.424 2.709 2.931", "Si 2.163 3.467 1.681", "O 1.246 3.383 0.328", "Si 0.425 2.248 -0.554", "O 0.818 0.821 0.161", "F -4.137 -1.659 -2.621", "F -0.718 0.166 -1.679", "O -0.376 -3.786 -2.248", "O -3.249 0.226 -0.718", "O -1.825 -1.680 -3.233", "H -1.894 -0.848 0.027", "H 0.861 -1.152 -2.263", "H 2.763 -2.133 3.001", "H 3.449 -0.224 1.653", "H 0.484 1.582 4.967", "H -0.656 1.250 2.833", "H 3.471 2.821 1.442", "H 2.315 4.890 2.038", "H -1.007 2.572 -0.427", "H 0.925 2.353 -1.937", "H -3.134 -1.700 -2.900", "H 0.251 -3.161 -1.824", "H -0.814 -4.238 -1.511", "H -3.717 -0.383 -1.322", "H -2.441 0.474 -1.212", "H -1.408 -0.951 -2.704", "H -1.377 -2.507 -2.914"], "intermediate 1": ["O -1.593 -0.224 1.792", "Si -0.073 -0.514 1.140", "O 1.295 0.213 1.799", "O 0.108 -1.602 -0.123", "Si 0.304 -3.228 -0.132", "O 0.370 -3.680 -1.717", "Si 0.761 -3.068 -3.184", "O 1.913 -1.913 -3.029", "Si 2.265 -0.418 -2.451", "O 0.918 0.501 -2.380", "Si -0.486 0.828 -1.583", "O -0.285 0.818 0.033", "F 0.128 -1.854 2.274", "F -2.793 3.732 1.650", "O 1.265 2.678 3.021", "O -0.520 3.280 1.091", "O -3.664 1.229 0.677", "H -1.839 -0.832 2.504", "H 1.710 -0.339 2.478", "H -0.848 -3.933 0.464", "H 1.578 -3.624 0.502", "H 1.318 -4.159 -4.006", "H -0.443 -2.475 -3.803", "H 3.194 0.216 -3.406", "H 2.872 -0.551 -1.112", "H -0.868 2.204 -1.967", "H -1.513 -0.135 -2.032", "H 0.100 3.225 1.864", "H 2.128 3.099 2.891", "H 1.343 1.791 2.590", "H -1.787 3.540 1.433", "H -0.466 2.372 0.688", "H -3.468 2.132 0.992", "H -2.925 0.690 1.041"], "held point 1": ["O -2.324 0.286 2.433", "Si -0.883 -0.297 1.908", "O 0.508 0.511 2.164", "O -0.895 -1.341 0.642", "Si -1.006 -2.963 0.415", "O -1.178 -3.232 -1.189", "Si -0.602 -3.026 -2.707", "O 0.654 -1.976 -2.693", "Si 1.530 -0.816 -1.944", "O 0.579 0.475 -1.589", "Si -0.993 0.928 -1.341", "O -1.250 1.220 0.247", "F -0.704 -1.385 3.137", "F -1.576 3.463 0.991", "O 2.725 -1.213 2.341", "O 1.850 2.133 0.534", "O 0.699 4.603 0.591", "H -2.758 0.917 1.842", "H 0.888 1.169 1.519", "H -2.203 -3.497 1.091", "H 0.233 -3.614 0.888", "H -0.114 -4.323 -3.216", "H -1.682 -2.477 -3.549", "H 2.587 -0.368 -2.869", "H 2.089 -1.359 -0.690", "H -1.206 2.187 -2.086", "H -1.872 -0.146 -1.843", "H 1.487 3.055 0.507", "H 1.958 -0.600 2.321", "H 2.756 -1.578 1.443", "H -1.388 2.243 0.582", "H 1.639 1.754 -0.336", "H -0.220 4.230 0.729", "H 0.673 5.037 -0.274"], "the products' complex": ["O -1.650 -0.668 0.929", "Si -0.635 -0.526 2.167", "O 0.522 -1.643 2.263", "O -0.079 0.999 2.152", "Si 1.108 2.063 2.520", "O 2.227 2.077 1.325", "Si 3.044 1.262 0.169", "O 1.985 0.413 -0.771", "Si 0.819 0.703 -1.906", "O -0.121 1.938 -1.411", "Si -1.515 2.554 -0.801", "O -2.593 1.361 -0.475", "F -1.456 -0.672 3.550", "F -2.155 -2.590 -0.459", "O 0.030 -3.642 -1.371", "O 1.865 -2.329 0.129", "O -3.161 -0.871 -2.277", "H -1.845 -1.535 0.375", "H 1.044 -1.917 1.443", "H 0.516 3.408 2.608", "H 1.761 1.656 3.782", "H 3.947 0.272 0.785", "H 3.759 2.252 -0.659", "H 0.041 -0.539 -2.041", "H 1.478 1.100 -3.166", "H -1.159 3.321 0.411", "H -2.145 3.418 -1.819", "H -2.288 0.622 0.123", "H -0.831 -3.246 -1.056", "H 0.092 -3.400 -2.307", "H 2.005 -1.464 -0.298", "H 1.225 -2.808 -0.461", "H -2.806 -1.544 -1.650", "H -3.029 -0.028 -1.803"]}, "notes_on_the_results": {"doubts": ["The highest point of the climb is held point 1, and no saddle, so the barrier is only a rough one."]}, "run_times": ["search by a learned potential (OrbMol-v2) plus a model of solvation (34 atoms): 982 s on 32 vCPUs (AMD EPYC).", "convergence of saddles, with the descents to their ends, by B3LYP-D4 in C-PCM water, in PySCF, 5 runs (34 atoms): 1,151 to 3,421 s each on 16 vCPUs (AMD EPYC).", "relaxation of the lowest candidates by B3LYP-D4 in C-PCM water, in PySCF, 5 runs (24 to 34 atoms): 393 to 1,194 s each on 16 vCPUs (AMD EPYC, Intel Xeon).", "vibrations by B3LYP-D4 in C-PCM water, in PySCF, 17 runs (24 to 34 atoms): 524 to 1,914 s each on 32 vCPUs (AMD EPYC, Intel Xeon).", "def2-TZVPD single points in PySCF, in four functionals in SMD water, and in ωB97M-V also in C-PCM and a vacuum, 10 runs (24 to 34 atoms): 497 to 1,523 s each on 8 vCPUs (AMD EPYC, Intel Xeon).", "search by a learned potential (OrbMol-v2) plus a model of solvation, 5 runs (12 to 34 atoms): 138 to 1,167 s each on 16 vCPUs (AMD EPYC, Intel Xeon).", "relaxed scan of a bond by B3LYP-D4 in C-PCM water, in PySCF (34 atoms): 1,187 s on 16 vCPUs (Intel Xeon).", "relaxation of the lowest candidates by B3LYP-D4 in C-PCM water, in PySCF (22 atoms): 421 s on 8 vCPUs (AMD EPYC).", "vibrations by B3LYP-D4 in C-PCM water, in PySCF (22 atoms): 723 s on 16 vCPUs (AMD EPYC).", "relaxation of the lowest candidates by B3LYP-D4 in C-PCM water, in PySCF, 5 runs (2 to 12 atoms): 12 to 130 s each on 4 vCPUs (AMD EPYC, Intel Xeon).", "vibrations by B3LYP-D4 in C-PCM water, in PySCF, 4 runs (2 to 12 atoms): 7 to 189 s each on 4 vCPUs (AMD EPYC, Intel Xeon).", "def2-TZVPD single points in PySCF, in four functionals in SMD water, and in ωB97M-V also in C-PCM and a vacuum, 4 runs (2 to 22 atoms): 11 to 1,274 s each on 4 vCPUs (AMD EPYC, Intel Xeon).", "search by a learned potential (OrbMol-v2) plus a model of solvation (2 atoms): 11 s on 4 vCPUs (AMD EPYC)."]}